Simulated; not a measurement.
{"formula": "Ce3BiO4Cl4", "space_group": "Pmm2", "property": "electric field gradients and quadrupole couplings", "method": {"name": "r²SCAN+U (U = 1 eV on Ce)", "program": "dft", "known_error": "In our tests on 74 crystals, none a known magnet or with a U, 83 quadrupole couplings lay typically 10% from the measured ones, but small ones can be far off, and in four salts with nearly degenerate d orbitals Fe's Mössbauer splittings were mostly 1.6 to 3 times too large."}, "notes": ["The gradients are for atoms at rest. Vzz is the tensor's principal value of largest size. A coupling is the size of eQVzz/h, for the isotope's tabulated quadrupole moment Q (Stone, IAEA, INDC(NDS)-0833, 2021, and for Bi arXiv:2503.19488). A site's number counts its element's sites in the structure's order. The gradients are calculated with harder PAW data than usual, which can change the gradients at elements other than Bi by about a tenth.", "Spin–orbit coupling is left out, which can move the gradients at and beside Ce and Bi. In our tests it moved some heavy elements' by next to nothing, and Bi's in Bi₂Se₃ by over half.", "The gradients are those of the magnetic state, whose order, uneven filling of the orbitals or slight distortion can give a site a gradient or an asymmetry that the structure's symmetry forbids. Where it makes a site's atoms differ, the largest is given. An NQR line leaves out the hyperfine field of that order, which would split it.", "The remaining notes are on the crystal's structure and ground state.", "In our tests on UO₂, CeO₂ and CeF₃, the gap in r²SCAN+U was about 1 to 3 eV too narrow (against the measured gaps in Chen and Kaltsoyannis, J. Phys. Chem. C 126, 11426, 2022; Lukens et al., Chemical Science, 2023; and Itoh et al., Journal of Luminescence, 2009).", "With spin–orbit coupling a gap in r²SCAN+U is usually too narrow, so it needn't be nearer the real one than the gap without.", "r²SCAN+U can choose the wrong magnetic order, or give one to a crystal that really has none."], "caution": "Some of these results are doubtful; see the notes after them.", "structure": {"cell": {"a": 4.022, "b": 8.081, "c": 7.061}, "sites": [["Ce", "1a", 0, 0, 0], ["Ce", "2h", 0.5, 0.2482, 0.3567], ["Bi", "1b", 0, 0.5, 0.0224], ["O", "1c", 0.5, 0, 0.1813], ["O", "1d", 0.5, 0.5, 0.1765], ["O", "2g", 0, 0.2572, 0.1771], ["Cl", "1a", 0, 0, 0.5337], ["Cl", "1b", 0, 0.5, 0.5338], ["Cl", "2h", 0.5, 0.2355, 0.8064]], "relaxed_in": "r²SCAN+U (U = 1 eV on Ce)", "starting_structure": "a calculated one, made by putting other elements into a structure from the Materials Project or the Crystallography Open Database and relaxing it with the learned potential PET-OMat"}, "values": {"sites": {"Ce1": {"Vzz_1e21_V_per_m2": null}, "Ce2": {"Vzz_1e21_V_per_m2": null}, "Bi": {"Vzz_1e21_V_per_m2": -16.6, "asymmetry": 0.73, "Vzz_axis": "along c", "isotope": "209Bi", "quadrupole_coupling_size_MHz": 169, "highest_NQR_line_MHz": 26.9}, "O1": {"Vzz_1e21_V_per_m2": -0.48, "asymmetry": 0.56, "isotope": "17O", "quadrupole_coupling_size_MHz": 0.298, "highest_NQR_line_MHz": 0.085}, "O2": {"Vzz_1e21_V_per_m2": 5.31, "asymmetry": 0.79, "isotope": "17O", "quadrupole_coupling_size_MHz": 3.29, "highest_NQR_line_MHz": 0.9}, "O3": {"Vzz_1e21_V_per_m2": 4.43, "asymmetry": 0.16, "isotope": "17O", "quadrupole_coupling_size_MHz": 2.74, "highest_NQR_line_MHz": 0.818}, "Cl1": {"Vzz_1e21_V_per_m2": -1.72, "asymmetry": 0.43, "isotope": "35Cl", "quadrupole_coupling_size_MHz": 3.39, "highest_NQR_line_MHz": 1.75}, "Cl2": {"Vzz_1e21_V_per_m2": -3.67, "asymmetry": 0.05, "isotope": "35Cl", "quadrupole_coupling_size_MHz": 7.25, "highest_NQR_line_MHz": 3.63}, "Cl3": {"Vzz_1e21_V_per_m2": 1.05, "asymmetry": 0.89, "isotope": "35Cl", "quadrupole_coupling_size_MHz": 2.08, "highest_NQR_line_MHz": 1.17}}}, "ground_state": {"method": "r²SCAN+U", "program": "dft", "energy_above_hull_meV_per_atom": 0, "magnetic_order": "ferromagnetic", "kind_of_order_is_decided_in_this_method": false}, "notes_on_the_results": {"notes": ["In 10²¹ V/m², Vzz comes out as +6.4 (asymmetry 0.18) at Ce1 and +3.17 (asymmetry 0.65) at Ce2. That isn't given as a value, since the f shell may be partly filled, and this calculation can't be relied on for which of its orbitals are filled.", "By Löwdin's projections, Bi's p orbital along the axis of Vzz holds 0.62 electrons, and the two across it 0.52 each on average. These counts move charge from anions to cations, so they compare only between sites with like neighbours, and to about 0.03 electron. In our tests an imbalance of under 0.2 electron followed the gradient poorly.", "Where the asymmetry is near 1, Vzz's sign and axis say little.", "The remaining notes are on the crystal's structure and ground state.", "The magnetic order is undecided, since the lowest states are too close to rank with confidence.", "The gap depends on the order: in r²SCAN+U and on the same k-points, another state, with opposed spins and no net moment, has a gap that is 0.10 eV wider.", "The electrons with a U may settle in several states, and this is the lowest that a search found in this cell."]}, "run_times": {"this_property": ["r²SCAN+U single point with electric field gradients (12 atoms, 200 k-points, spin-polarised, 800 eV cutoff): 2.0 min on 16 vCPUs (AMD EPYC).", "r²SCAN+U single point (12 atoms, 200 k-points, spin-polarised): 2.2 min on 16 vCPUs (Intel Xeon).", "Together these used 66 vCPU-minutes."]}}